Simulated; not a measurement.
{"formula": "C18H18O5", "space_group": "C2", "property": "relaxed structure and formation energy", "method": {"name": "r²SCAN+rVV10", "program": "dft", "known_error": "On molecular and organic crystals with hydrogen in our tests, none with a Hubbard U, it put 14 formation energies 0.1 eV per atom below their measured enthalpies, and made volumes 5% too small, on average. Its competing phases and elements may have used any of our builds. Put on one zero, their energies agreed within 0.13 meV per atom in nine of ten, but about one magnetic run in fifty ended in another state."}, "notes": ["The hull is built from a list of measured and predicted phases of these elements, in the same method. Most of those were relaxed by a learned potential and then loosely by DFT, which in a few left the potential's cell as it was.", "The formation energy leaves out zero-point energy, which matters with so much hydrogen.", "The cohesive energy is relative to free atoms, and not to free molecules.", "An organic compound can lie far above the hull and still keep, since its bonds change only over high barriers.", "The groups are judged by their atoms' distances, and leave out bonds to metals.", "A label such as C1 counts that element's sites, in the structure's order.", "The formation energy is relative to graphite, H₂ molecules and O₂ molecules.", "Our list of phases has no other structure of this formula, so none was compared.", "In a crystal of molecules, the gap in r²SCAN+rVV10 was typically 35 to 45% narrower than by G₀W₀ in our tests."], "values": {"formation_energy_eV_per_atom": -0.225, "energy_above_hull_meV_per_atom": 228, "cohesive_energy_eV_per_atom": 4.98, "band_gap_eV": 3.02, "gap_is_direct": false, "least_direct_gap_eV": 3.23, "density_g_per_cm3": 1.45, "volume_Å3_per_atom": 8.79, "magnetic_order": "none", "covalent_groups_of_non_metals_per_formula_unit": {"C18H18O5": 1}, "dimensions_of_bonding": 0, "is_polar": true, "nearest_neighbours_Å": {"C–H": 1.08, "C–O": 1.22, "C–C": 1.37}, "neighbours": {"C1 and C2": "2 H at 1.09 to 1.10 Å (108 to 109° apart), 1 O at 1.42 to 1.44 Å and 1 C at 1.50 Å (O–C–C 107 to 110°)", "C3, C4, C7 and C8": "1 H at 1.08 to 1.09 Å and 2 C at 1.37 to 1.40 Å (C–C–C 119 to 121°)", "C5": "1 O at 1.34 Å and 2 C at 1.40 Å", "C6": "3 C (2 at 1.40 and 1 at 1.45 Å)", "C9": "1 H at 1.11 Å, 1 O at 1.22 Å and 1 C at 1.45 Å (O–C–C 125°)", "H1, H2, H3, H4, H5, H6, H7, H8 and H9": "1 C at 1.08 to 1.11 Å", "O1 and O2": "2 C at 1.34 to 1.44 Å (110 to 119° apart)", "O3": "1 C at 1.22 Å"}, "lowest_mixture_of_other_formulas": [{"formula": "C", "share_of_atoms": 0.39}, {"formula": "H2O", "space_group": "R-3", "share_of_atoms": 0.366, "formation_energy_eV_per_atom": -1.067, "structure_is_from": "the Materials Project"}, {"formula": "CH4", "space_group": "I-43m", "share_of_atoms": 0.244, "formation_energy_eV_per_atom": -0.258, "structure_is_from": "the Materials Project"}], "energy_above_that_mixture_meV_per_atom": 228}, "measured": ["Measured at 298 K: a = 15.309 Å, b = 4.565 Å, c = 11.833 Å and β = 113.25° (Ma and Cao, Acta Crystallographica E, 2011; COD 2230551). The relaxed volume is 5.1% smaller. In the measured cell, the relaxed fractional coordinates put every atom but H within 0.10 Å of its measured place, and every H within 0.22 Å. A measured place of H is often rough, above all where it was found with X-rays, which hardly see H and put it too near the atom that it is bonded to.", "Measured: volume 9.27 Å³/atom (298 K, diffraction)."], "structure": {"cell": {"a": 15.164, "b": 4.408, "c": 11.772, "beta": 113.61}, "sites": [["C", "4c", 0.0002, 0, 0.9013], ["C", "4c", 0.0137, 0.8046, 0.8053], ["C", "4c", 0.0876, 0.4261, 0.6691], ["C", "4c", 0.1272, 0.2267, 0.6114], ["C", "4c", 0.141, 0.5019, 0.7935], ["C", "4c", 0.2187, 0.1018, 0.6749], ["C", "4c", 0.2332, 0.379, 0.858], ["C", "4c", 0.2287, 0.6806, 0.2005], ["C", "4c", 0.2439, 0.3919, 0.3902], ["H", "4c", 0.0038, 0.9424, 0.7239], ["H", "4c", 0.0165, 0.5202, 0.6193], ["H", "4c", 0.0374, 0.6157, 0.2225], ["H", "4c", 0.0683, 0.1218, 0.1422], ["H", "4c", 0.0584, 0.1686, 0.9366], ["H", "4c", 0.0877, 0.1655, 0.5148], ["H", "4c", 0.1582, 0.5829, 0.1495], ["H", "4c", 0.2051, 0.8387, 0.5137], ["H", "4c", 0.2278, 0.9386, 0.0454], ["O", "2a", 0, 0.8158, 0], ["O", "4c", 0.1103, 0.6892, 0.8597], ["O", "4c", 0.1633, 0.2802, 0.3477]], "relaxed_in": "r²SCAN+rVV10", "before_relaxation": {"source": "a measured one from the Crystallography Open Database", "space_group": "C2", "cell": {"a": 15.309, "b": 4.565, "c": 11.833, "beta": 113.25}, "sites": [["C", "4c", 0.0034, 0, 0.903], ["C", "4c", 0.0166, 0.8074, 0.808], ["C", "4c", 0.089, 0.4381, 0.6717], ["C", "4c", 0.1278, 0.2427, 0.614], ["C", "4c", 0.1408, 0.5051, 0.7955], ["C", "4c", 0.2161, 0.1158, 0.6762], ["C", "4c", 0.2303, 0.3786, 0.8592], ["C", "4c", 0.2324, 0.6857, 0.1996], ["C", "4c", 0.2465, 0.4102, 0.3887], ["H", "4c", 0.0095, 0.9209, 0.7356], ["H", "4c", 0.0298, 0.5225, 0.6288], ["H", "4c", 0.0303, 0.6517, 0.2163], ["H", "4c", 0.0553, 0.1103, 0.1341], ["H", "4c", 0.0556, 0.1378, 0.9353], ["H", "4c", 0.0936, 0.1961, 0.5317], ["H", "4c", 0.173, 0.6019, 0.1569], ["H", "4c", 0.2136, 0.8602, 0.5313], ["H", "4c", 0.2354, 0.9249, 0.0586], ["O", "2a", 0, 0.822, 0], ["O", "4c", 0.1108, 0.6871, 0.863], ["O", "4c", 0.1682, 0.2995, 0.3474]]}}, "notes_on_the_results": {"notes": ["DFT reaches this structure both by itself and after a learned potential has taken the relaxation's first steps. No distortion of lower symmetry was looked for, except any that an order of spins or orbitals brings, so the crystal may be unstable against one.", "Its volume ends 5% smaller than in the measured structure from which it began. The calculation leaves out thermal and zero-point expansion.", "The strongest bonds, judged by their lengths, form separate C₁₈H₁₈O₅ groups, and the shortest contact between those is H–H at 2.32 Å. Between atoms other than H it is C–O at 3.23 Å.", "No moments survive from a start with parallel spins.", "The band gap is indirect, from the zone-boundary point k = (0.5, 0.5, −0.5) to Γ. The least direct gap lies at the zone-boundary point k = (0.5, 0.5, −0.5). Here k is in the reciprocal axes of the conventional cell."]}, "run_times": {"relaxation_and_ground_state": ["The learned potential PET-MAD, first guess at the structure, which DFT may not use (41 atoms): 23 s on 4 vCPUs (Intel Xeon).", "r²SCAN+rVV10 single point, 2 runs (41 atoms, spin-polarised): 10 s (30 k-points) and 12 s (25 k-points) on 16 vCPUs (AMD EPYC).", "r²SCAN+rVV10 relaxation, 3 runs (41 atoms): from 14 s (120 k-points, 2 steps) to 28 s (25 k-points, 13 steps) on 16 vCPUs (AMD EPYC), summing to 62 s.", "r²SCAN+rVV10 single point with band energies, 2 runs (41 atoms, 30 k-points): 9 s (bands at 27 k-points) and 12 s (bands at 64 k-points) on 16 vCPUs (AMD EPYC).", "Together these used 30 vCPU-minutes."]}}